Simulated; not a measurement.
{"formula": "Ca2ThSi8O20", "space_group": "I422", "property": "point defect", "of": {"defect": "Cr on Th's site"}, "method": {"name": "r²SCAN supercell at one k-point, searched from several starting structures in PBEsol, corrected for its size, and set against HSE06's band edges", "program": "VASP 6.6.1, with our DFT code for the band edges and the permittivity, and pydefect 0.10.1 for the correction", "known_error": "Twenty-nine levels of Ti to Cu, nearly all in tetrahedral semiconductors, were 0.2 eV from measured ones on average, but both in gaps of over 3.5 eV were 0.8 too high; formation energies were 0.5 eV off for Schottky and Frenkel pairs, nearly all in halides, and a like calculation of neutral oxygen vacancies was 0.8 eV off."}, "notes": ["Charges from +2 to −4 were calculated, in a supercell of 124 atoms whose images lie 10.6 Å apart. There, at one mean-value k-point, away from Γ, VASP relaxed 52 defect structures with PBEsol, and then, with r²SCAN, the best at each charge that the defect held. A relaxation stops, often at its first step in the second functional, once it is predicted to gain under 4 meV more in the first or 8 meV in the second, and that gain is counted. One that runs out of steps may have up to 50 meV left. The size correction (after Kumagai and Oba) uses a static permittivity of 6.1 to 7.1 by axis.", "Only the nearest neighbours are listed, so longer bonds may be left out.", "The remaining notes are on the crystal's structure and ground state.", "The gap in r²SCAN is typically 20 to 30% too narrow, by our tests."], "caution": "Some of these results are doubtful; see the notes after them.", "values": {"stable_charges": null, "transition_levels": null, "formation_energy_with_fermi_level_at_valence_band_top_eV": null, "formation_energy_with_fermi_level_in_mid_gap_eV": null}, "structure": {"cell": {"a": 7.478, "c": 15.041}, "sites": [["Ca", "4c", 0, 0.5, 0], ["Th", "2a", 0, 0, 0], ["Si", "16k", 0.1674, 0.2479, 0.6474], ["O", "8j", 0.2037, 0.7037, 0.25], ["O", "16k", 0.0485, 0.2463, 0.3733], ["O", "16k", 0.106, 0.2569, 0.9193]], "relaxed_in": "r²SCAN", "starting_structure": "a measured one from the Crystallography Open Database"}, "ground_state": {"method": "r²SCAN", "program": "our DFT code", "energy_above_hull_meV_per_atom": 0, "magnetic_order": "none"}, "notes_on_the_results": {"notes": ["The band edges are HSE06's, by our DFT code, 6.8 eV apart. Aligned by the mean electrostatic potential, HSE06's valence-band top lies 0.83 eV below r²SCAN's, and its conduction-band bottom 0.35 eV above r²SCAN's, whose gap is 5.60 eV with the supercell's settings. These values leave out spin–orbit coupling, which hardly changes the ground state's gap. Unless it is said below, a deep level stays put while those edges move, so its depth changes by that edge's shift.", "The defect's levels aren't settled, since at a charge of +2 and 0 a run didn't finish or didn't settle.", "The study goes on without counting those runs of the defect, so none of the numbers below is settled. That leaves no calculated state at a charge of 0, though one there may be stable. It may lie far lower, so any formation energy below may be far too high, and any charge beyond those that were calculated is a guess. As the Fermi level rises through the gap, the defect's charge goes from +2 to +1, then −1, then −2. (+2/+1) lies 0.51 eV above the valence-band top and 6.28 eV below the conduction-band bottom. (+1/−1) isn't settled: at a charge of 0, a state that holds its hole may be missing. Whatever that state's energy, the charges +1 and −1 cross 1.57 eV above the valence-band top and 5.22 eV below the conduction-band bottom, so the acceptor level is at least that deep. The charge of +1 may not be stable at all, since the state at a charge of 0 may lie lower. (−1/−2) lies 5.42 eV above the valence-band top and 1.37 eV below the conduction-band bottom.", "At a charge of +2, with two unpaired electrons and 51% of the atoms' spin on one Cr, it has 5 O at 1.82 to 2.06 Å, where Th had 8 O at 2.41 Å (of which 3 O are now 2.85 to 3.11 Å away), and lies 0.7 Å off the site. At a charge of +1, with three unpaired electrons and 62% of the atoms' spin on one Cr, it has 5 O at 1.84 to 2.17 Å, where Th had 8 O at 2.41 Å (of which 3 O are now 2.80 to 3.02 Å away), and lies 0.7 Å off the site. At a charge of −1, with three unpaired electrons and 99% of the atoms' spin on one Cr, it has 5 O at 1.91 to 2.24 Å, where Th had 8 O at 2.41 Å (of which 3 O are now 2.74 to 2.92 Å away), and lies 0.6 Å off the site. At a charge of −2, with four unpaired electrons and 98% of the atoms' spin on one Cr, it has 7 O at 2.13 to 2.60 Å, where Th had 8 O at 2.41 Å (of which 1 O is now 2.71 Å away), and lies 0.3 Å off the site.", "Formation energy, not settled: 4.16 eV with the Fermi level in mid-gap (3.90 eV at the valence-band top and −0.60 eV at the conduction-band bottom), under the conditions of growth that favour the defect most, with chemical potentials, counted from the elements at 0 K, of −4.70 eV for Cr and −10.53 eV for Th, in equilibrium with O₂ gas at 1000 K and 1 bar, solid SiO₂ from the Materials Project, solid CaSiO₃ from the Materials Project and solid Ca₃Cr₂Si₃O₁₂ from the Materials Project. Where the energy is below zero, the defect would form until it had moved the Fermi level.", "At a charge of −2 the defect can capture a hole from the valence-band top, which frees 5.42 eV. Its luminescence isn't settled, since its levels aren't, so these numbers are only for information. The atoms then move, by 4.1 amu^½ Å in mass-weighted distance, and give 1.42 eV to phonons, so the emission peaks at 4.00 eV. Of that relaxation, 0.41 eV is the correction for the cell's size, mostly for the ions' polarisation beyond it. The motion and its forces are only those within the cell. By the forces that set off that motion, the phonons' mean energy is 73 meV, and so the Huang–Rhys factor is 19. That makes the band 0.76 eV wide at half its height in the cold, and 0.81 eV at 300 K. The two states' parabolas cross 2.8 eV up, which is the classical barrier to capture without light. Any error in HSE06's gap passes into these energies.", "At a charge of +2, 0, −2, −3 and −4 at least one starting structure didn't settle, or rearranged the whole cell, and is left out. Where Cr has a partly filled d or f shell, its levels are less sure, since r²SCAN misplaces such a shell. The spin isn't settled, since with one unpaired electron the charge of +1 lies only about 0.01 eV higher than with three."]}, "run_times": {"this_property": ["Our DFT code, r²SCAN single point (31 atoms, 3×3×3 k-mesh): 19 s on 4 vCPUs (AMD EPYC).", "Our DFT code, HSE06 single point (31 atoms, 16 k-points): 49 s on 16 vCPUs (AMD EPYC).", "Our DFT code, r²SCAN single point with band energies (31 atoms, 75 k-points, bands at 4 k-points): 32 s on 4 vCPUs (AMD EPYC).", "Our DFT code, r²SCAN DFPT Γ-point phonons, permittivity and Born charges with their ground state (31 atoms, 3×3×3 k-mesh, further k-points of its own for the field's response): 73 s on 16 vCPUs (AMD EPYC).", "pydefect, finite-size charge corrections, 40 runs: 2 to 5 s each on 4 vCPUs, summing to 1.9 min.", "Its runs, timed or not, include those on the perfect crystal, and any on an element, but not those behind its hull of competing phases."]}}